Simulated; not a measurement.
{"formula": "RuPtSb6", "space_group": "C2/m", "property": "Bader charges", "method": {"name": "r²SCAN+rVV10, with Bader's analysis of the density", "program": "our DFT code", "known_error": "In our tests on over 100 crystals, our DFT code's and VASP's mean charges of an element differed by 0.01 e in the median, and by about 0.3 e at most, in perchlorates, where our DFT code's match a calculation with all the electrons."}, "notes": ["Sites are numbered by element in the order of the structure's list, and are given only where an element's atoms differ by 0.05 e or more.", "A Bader charge is not an oxidation state: in a salt it's usually smaller, and in an alloy it also counts how the atoms share the space.", "Our own script averages the atoms' charges, and gives any maximum of the density on a bond between two like atoms of a non-metal or metalloid to those atoms.", "Electrons between the atoms, as in an electride, count as an atom's unless the density has a maximum there.", "The values leave out spin–orbit coupling."], "caution": "The crystal's structure or ground state is in some doubt; see the notes after the results.", "structure": {"cell": {"a": 13.167, "b": 9.325, "c": 9.321, "beta": 134.88}, "sites": [["Ru", "4e", 0.25, 0.25, 0], ["Pt", "4f", 0.25, 0.25, 0.5], ["Sb", "4i", 0.1527, 0, 0.5012], ["Sb", "4i", 0.168, 0, 0.8233], ["Sb", "8j", 0.0047, 0.3464, 0.6644], ["Sb", "8j", 0.1533, 0.1597, 0.1491]], "relaxed_in": "r²SCAN+rVV10", "starting_structure": "a calculated one from the Alexandria database"}, "values": {"mean_charges_e": {"Ru": -0.49, "Pt": -0.91, "Sb": 0.23}, "charges_of_unlike_sites_e": {"Sb1": 0.28, "Sb2": 0.19, "Sb3": 0.23, "Sb4": 0.23}, "mean_basin_volumes_Å3": {"Ru": 19.4, "Pt": 23.4, "Sb": 26.4}}, "ground_state": {"method": "r²SCAN+rVV10", "program": "our DFT code", "energy_above_hull_meV_per_atom": 0, "magnetic_order": "none"}, "notes_on_the_results": {"notes": ["The remaining notes are on the crystal's structure and ground state.", "The ground state's bands, in r²SCAN+rVV10, touch or overlap only slightly, and that functional can close a real gap."]}, "run_times": {"this_property": ["Our DFT code, r²SCAN+rVV10 single point with Bader charges (16 atoms, 6×6×6 k-mesh): 45 s on 16 vCPUs (AMD EPYC)."]}}